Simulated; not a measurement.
{"formula": "CeRhIn5", "space_group": "P4/mmm", "property": "the elastic constants, and the bulk, shear and Young's moduli", "method": {"name": "small strains, starting from the crystal as relaxed in MS2", "program": "VASP 6.6.1", "run_in": "MS2", "as_run": ["VASP strained the relaxed crystal, in MS2."], "in_general": "The cell is strained slightly along each independent direction, its atoms are relaxed, and the elastic constants are read from the stresses, in the ground state's own method and magnetic order. The moduli are Hill's means for a dense polycrystal at 0 K. They say how a perfect crystal gives at first, and nothing of when it yields or breaks. Our DFT code, VASP or ABINIT gives the forces and stresses, and our own scripts fit the constants to them. Outside our DFT code they also relax the atoms, and they correct VASP's stress for its cutoff."}, "notes": ["VASP strained the relaxed crystal, in MS2."], "structure": {"cell": {"a": 4.646, "c": 7.475}, "sites": [["Ce", "1a", 0, 0, 0], ["Rh", "1b", 0, 0, 0.5], ["In", "1c", 0.5, 0.5, 0], ["In", "4i", 0, 0.5, 0.3037]], "relaxed_in": "MS2", "starting_structure": "a calculated one from the Materials Project"}, "values": {"bulk_modulus_in_GPa": null, "shear_modulus_in_GPa": null, "Young's_modulus_in_GPa": null}, "notes_on_the_results": {"notes": ["Stiffness: no result. A strained cell's calculation didn't finish."]}, "run_times": {"this_calculation": ["The learned potential PET-OMat, finite-difference Hessian to precondition DFT's relaxation, 4 runs (14 atoms): 11 to 13 s each on 4 vCPUs (AMD EPYC), summing to 48 s.", "VASP, MS2 relaxation in a fixed cell for the elastic constants (14 atoms, 637 k-points, spin-polarised, 5 steps): 5.0 h on 32 vCPUs (AMD EPYC).", "VASP, MS2 relaxation in a fixed cell for the elastic constants, unfinished (14 atoms, 637 k-points, spin-polarised): 5.0 h on 32 vCPUs (AMD EPYC).", "Together these used 320 vCPU-hours."]}}